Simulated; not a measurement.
{"formula": "C9H18CoN3OS2", "space_group": "P-1", "property": "orbital make-up of the electronic states", "method": {"name": "r²SCAN+rVV10, with Löwdin's projections of the states", "program": "our DFT code", "known_error": "In our tests on 61 crystals, our DFT code and VASP agreed within 0.05 eV on a centre and 1 point on a share nine times in ten, but another choice of orbitals often changes a share by 10 to 60% of itself, and typically moves a centre by 0.1 eV, or by 0.3 for an early metal's d and 0.7 for a metal's p."}, "notes": ["Our DFT code projects the states on free atoms' orbitals, made orthogonal by Löwdin's method, and our own script averages over energy, so counts and shares are approximate.", "A shell's centre is the mean energy of the middle 80% of its filled states, over all its element's atoms, and its marks are the means around their 10% and 90% points. Its count includes its share of the bonds, so a formally empty shell has one too.", "Energies are from the valence-band top, and states are counted down to −12 eV. A shell may have gaps between its marks, so its centre is a mean and needn't be a level. Weight in a distant band can pull a mark far out, and the centre too.", "The shares of the highest filled and the lowest empty state are means over any states that are degenerate with them. Those within 0.3 eV can differ, since a flatter band nearby can outweigh that state.", "The rest of the states lies in shells that aren't named, such as most elements' outer s, or in no orbital, as between the atoms. Most metals' empty p shells aren't projected on, so their neighbours' counts and shares take in part of that weight."], "caution": "Some of these results are doubtful; see the notes after them.", "structure": {"cell": {"a": 7.278, "b": 7.967, "c": 11.624, "alpha": 99.47, "beta": 100.31, "gamma": 113.82}, "sites": [["N", "2i", 0.1012, 0.1692, 0.2972], ["N", "2i", 0.1816, 0.4208, 0.1793], ["N", "2i", 0.2792, 0.1288, 0.1119], ["H", "2i", -0.0115, 0.2289, 0.4459], ["H", "2i", 0.0354, 0.0683, 0.6331], ["H", "2i", 0.0395, 0.7965, 0.9691], ["H", "2i", 0.1093, 0.5951, 0.6806], ["H", "2i", 0.0929, 0.571, 0.4452], ["H", "2i", 0.0878, 0.9009, 0.2523], ["H", "2i", 0.109, 0.0188, 0.8654], ["H", "2i", 0.1464, 0.6735, 0.8822], ["H", "2i", 0.1224, 0.6494, 0.2487], ["H", "2i", 0.221, 0.9078, 0.7745], ["H", "2i", 0.1801, 0.5982, 0.0632], ["H", "2i", 0.2594, 0.3709, 0.4671], ["H", "2i", 0.2499, 0.4154, 0.0123], ["H", "2i", 0.308, 0.1338, 0.5159], ["H", "2i", 0.3194, 0.9296, 0.44], ["H", "2i", 0.3482, 0.6465, 0.3363], ["H", "2i", 0.4327, 0.2987, 0.9247], ["H", "2i", 0.4838, 0.2128, 0.7908], ["Co", "2i", 0.3544, 0.303, 0.246], ["C", "2i", 0.0343, 0.733, 0.8775], ["C", "2i", 0.0569, 0.4614, 0.3636], ["C", "2i", 0.0826, 0.8851, 0.8067], ["C", "2i", 0.1055, 0.3081, 0.4023], ["C", "2i", 0.102, 0.0005, 0.334], ["C", "2i", 0.1854, 0.5586, 0.2843], ["C", "2i", 0.2692, 0.522, 0.0916], ["C", "2i", 0.3039, 0.0566, 0.4275], ["C", "2i", 0.4972, 0.6583, 0.1475], ["O", "2i", 0.4004, 0.0799, 0.0804], ["S", "2i", 0.3698, 0.4575, 0.7695], ["S", "2i", 0.4762, 0.7936, 0.6243]], "relaxed_in": "r²SCAN+rVV10", "starting_structure": "a measured one from the Crystallography Open Database"}, "values": {"filled_shells": {"N 2p": {"electrons_per_atom": 3.1, "centre_eV": -6.48, "lower_mark_eV": -9.7, "upper_mark_eV": -2.4}, "H 1s": {"electrons_per_atom": 0.7, "centre_eV": -6.43, "lower_mark_eV": -10.5, "upper_mark_eV": -3.7}, "Co 3d": {"electrons_per_atom": 7.5, "centre_eV": -1.83, "lower_mark_eV": -4.7, "upper_mark_eV": -0.3}, "C 2p": {"electrons_per_atom": 2.9, "centre_eV": -6.44, "lower_mark_eV": -9.8, "upper_mark_eV": -4.1}, "O 2p": {"electrons_per_atom": 3.9, "centre_eV": -6.06, "lower_mark_eV": -8.1, "upper_mark_eV": -0.8}, "S 3p": {"electrons_per_atom": 4.5, "centre_eV": -2.32, "lower_mark_eV": -5.4, "upper_mark_eV": -0.3}}, "shares_within_0.3_eV_of_the_valence_band_top_percent": {"Co 3d": 41, "S 3p": 29, "N 2p": 12, "O 2p": 10, "H 1s": 2, "C 2p": 1, "the rest": 5}, "shares_within_0.3_eV_of_the_conduction_band_bottom_percent": {"N 2p": 46, "O 2p": 25, "Co 3d": 22, "C 2p": 1, "S 3p": 1, "H 1s": 1, "the rest": 3}, "shares_of_the_highest_filled_state_percent": {"Co 3d": 40, "S 3p": 28, "N 2p": 13, "O 2p": 11, "H 1s": 2, "C 2p": 1, "the rest": 5}, "shares_of_the_lowest_empty_state_percent": {"N 2p": 45, "O 2p": 25, "Co 3d": 23, "C 2p": 2, "S 3p": 1, "H 1s": 1, "the rest": 4}}, "ground_state": {"method": "r²SCAN+rVV10", "program": "our DFT code", "energy_above_hull_meV_per_atom": 215, "magnetic_order": "none"}, "notes_on_the_results": {"notes": ["What a shell has below the lowest energy that is counted, as in the 2s bands of N, O and F, is left out, so its count can be short. That limit may run through a band here, so the marks and centres of H 1s may depend on it.", "The remaining notes are on the crystal's structure and ground state.", "In our tests on crystals of molecules, so narrow a gap in r²SCAN+rVV10 was typically 40 to 50% narrower than HSE06's."]}, "run_times": {"this_property": ["Our DFT code, r²SCAN+rVV10 single point with density of states (68 atoms, 48 k-points, 360-point k-mesh for the density of states): 2.9 min on 16 vCPUs (AMD EPYC)."]}}